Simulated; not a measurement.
{"formula": "Fe3Al2Si4", "space_group": "Cmcm", "property": "phonon-limited electrical resistivity", "method": {"name": "Harmonic phonons and their coupling to the electrons by linear response in r²SCAN, without spin–orbit coupling, and then the Boltzmann equation, whose result our own script scales to the converged plasma energy", "program": "dft", "known_error": "In our tests it gave 0.35 to 1.6 times the measured resistivities of 37 compounds, and typically 0.85 times."}, "notes": ["The mesh of phonons stands for a supercell 12 Å wide. The electrons' smearing of 0.4 eV, with which the phonons were calculated, can hide a weak charge-density wave. For the sums over the Fermi surface, the phonons and their coupling were interpolated onto a much denser mesh.", "The resistivity that is given without an axis is the inverse of the conductivity's mean over directions, the mean free path is a mean too, and the plasma energy a root mean square.", "The mean free path isn't scaled to the converged plasma energy, and its convergence with the mesh for the Fermi surface wasn't checked. With an eighth of the points on the mesh for the Fermi surface, the resistivity comes out within 1%, and the wire's differs by under 1%. The full mesh's density of states is within 3% of the converged one. The phonons' own mesh wasn't refined. At q = (0, 0, 0.5), q = (0, 1, 0), q = (0.5, 0.5, 0) and q = (0.5, 0.5, 0.5) in the reciprocal axes of the cell that is given, where a distortion would double the primitive cell, the phonons are merely interpolated, so an instability there could be missed.", "In our tests on 20 superconductors, λ in r²SCAN was typically 1.5 times the value inferred from experiment.", "The remaining notes are on the crystal's structure and ground state.", "r²SCAN puts the magnetic metals Cr, Fe and Co too low in energy beside many of their compounds, so one that has been made can seem unstable, most of all where that element is among its competing phases."], "structure": {"cell": {"a": 3.626, "b": 12.121, "c": 9.977}, "sites": [["Fe", "4c", 0, 0.1471, 0.25], ["Fe", "8f", 0, 0.35, 0.1258], ["Al", "8f", 0, 0.4425, 0.6097], ["Si", "4c", 0, 0.7585, 0.25], ["Si", "4c", 0, 0.9539, 0.25], ["Si", "8f", 0, 0.1809, 0.0134]], "relaxed_in": "r²SCAN", "starting_structure": "a measured one from the Crystallography Open Database"}, "values": {"resistivity_300K_microohm_cm": 18, "resistivity_by_axis_300K_microohm_cm": {"a": 6.5, "b": 200, "c": 210}, "resistivity_rise_300K_percent_per_K": 0.41, "resistivity_77K_microohm_cm": 1.6, "resistivity_of_8nm_wire_along_best_of_three_axes_300K_microohm_cm": 9.7, "current_weighted_mean_free_path_300K_nm": 13, "drude_lifetime_300K_fs": 26, "electronic_thermal_conductivity_by_wiedemann_franz_300K_W_per_m_K": 40, "plasma_energy_eV": 3.2, "plasma_energy_by_axis_eV": {"a": 5.3, "b": 1.0, "c": 1.0}, "root_mean_square_fermi_speed_1e6_m_per_s": 0.54, "states_of_both_spins_at_fermi_level_per_eV_per_atom": 0.16, "electron_phonon_coupling_lambda": 0.18, "transport_electron_phonon_coupling": 0.19, "phonon_energy_below_which_half_of_the_transport_coupling_lies_meV": 25, "phonon_energy_below_which_half_of_the_resistivity_at_77K_lies_meV": 22}, "ground_state": {"method": "r²SCAN", "program": "dft", "energy_above_hull_meV_per_atom": 26, "magnetic_order": "none"}, "notes_on_the_results": {"notes": ["In μΩ cm, the resistivity is 1207 times the transport coupling, λ_tr, over the square of the plasma energy in eV, times 0.89 for how fully 300 K excites the phonons, and times 0.94 for the rest: the current favours the states that scatter least, and the bands change within kT of the Fermi level. The rise with temperature and the value at 77 K are by Ziman's formula, which at 77 K lay 10 to 80% above the full Boltzmann equation in our tests.", "The wire is a square one along a, the best of three directions at right angles, whose walls scatter every electron diffusely. Wires in other directions may differ: in our two tests on cubic metals, they gave up to 7% more in NiAl, and about twice as much in ReO₃."]}, "run_times": {"this_property": ["r²SCAN single point (18 atoms, 81 k-points): 19 s on 4 vCPUs (Intel Xeon).", "r²SCAN single point (18 atoms, 432 k-points): 19 s on 16 vCPUs (Intel Xeon).", "r²SCAN relaxation (18 atoms, 160 k-points, 4 steps): 19 s on 16 vCPUs (Intel Xeon).", "r²SCAN DFPT electron–phonon coupling with its ground state, Boltzmann resistivity and Eliashberg equations (18 atoms, 270 k-points, 10-point q-mesh, 5,120-point fine k- and q-mesh): 5.5 h on 60 vCPUs (Intel Xeon).", "Together these used 332 vCPU-hours."]}}